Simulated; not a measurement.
{"formula": "MnP2O6", "space_group": "C2/c", "property": "surface energy and band edges", "of": {"face": "(1 1 0)", "terminations": ["Mn, with Mn at 0.29 Å and O at 0.91 Å beneath it as cut", "Mn, with O at 0.91 Å beneath it as cut"]}, "method": {"name": "r²SCAN+U (U = 1.7 eV on Mn) on a slab", "program": "dft"}, "notes": ["The cut isn't flat, but goes round some atoms.", "The cut breaks 13.0 Mn–O (2.11 to 2.28 Å) bonds per nm², for the two new faces together.", "The slab's two sides differ, so its energy and stress are their means, and any pair of numbers is in the order of the terminations.", "With a U, the d or f electrons at a face may have several states, and no other was sought.", "The slab is bare and stoichiometric. A learned potential (PET-OMat) chose its cut.", "The remaining notes are on the crystal's structure and ground state.", "In our tests on oxides of divalent Mn or Ni, the gap in r²SCAN with a U was mostly too narrow, by up to 1.8 eV.", "r²SCAN+U can choose the wrong magnetic order, or give one to a crystal that really has none."], "caution": "Some of these results are doubtful; see the notes after them.", "values": {"mean_surface_energy_J_per_m2": null, "ionisation_energy_eV": null, "electron_affinity_eV": null}, "structure": {"cell": {"a": 12.113, "b": 8.47, "c": 10.245, "beta": 119.44}, "sites": [["Mn", "4c", 0.25, 0.25, 0], ["Mn", "4e", 0, 0.5442, 0.25], ["P", "8f", 0.0091, 0.2335, 0.4782], ["P", "8f", 0.1938, 0.0069, 0.6943], ["O", "8f", 0.0343, 0.372, 0.4104], ["O", "8f", 0.0455, 0.257, 0.9189], ["O", "8f", 0.0792, 0.1128, 0.1525], ["O", "8f", 0.1378, 0.1354, 0.563], ["O", "8f", 0.2045, 0.423, 0.8229], ["O", "8f", 0.2282, 0.0775, 0.8406]], "relaxed_in": "r²SCAN+U (U = 1.7 eV on Mn)", "starting_structure": "a measured one from the Crystallography Open Database", "slab": {"atoms": 108, "thickness_A": 19.8, "surface_cell": {"a": 7.39, "b": 9.93, "gamma": 70.8}}}, "ground_state": {"method": "r²SCAN+U", "program": "dft", "energy_above_hull_meV_per_atom": 0, "magnetic_order": "ferrimagnetic", "kind_of_order_is_decided_in_this_method": false}, "notes_on_the_results": {"notes": ["As cut, the slab has an electric field inside, from a polar cut or from charge that passes between its sides, and it wasn't relaxed. Another termination of this face needn't have one. Such a field tilts a slab's levels, and makes its energy depend on its thickness. So its figures are unreliable, and none is given as a value.", "The remaining notes are on the crystal's structure and ground state.", "The magnetic order is undecided, since the lowest states are too close to rank with confidence.", "The gap depends on the order: in r²SCAN+U and on the same k-points, another state, with opposed spins and no net moment, has a gap that is 0.14 eV wider."], "on_the_method": {"known_error": "None applies, since it gives no value."}}, "run_times": {"this_property": ["The learned potential PET-OMat, first guess at the structure, which DFT may not use (36 atoms): 14 s on 4 vCPUs (AMD EPYC).", "The learned potential PET-OMat, screening and relaxations of candidate slabs, 5 runs: from 2.2 min (at most 96 atoms, 1 face) to 30 min (at most 200 atoms, 10 faces) on 16 vCPUs (AMD EPYC), summing to 49 min.", "r²SCAN+U single point, 3 runs (9 k-points, spin-polarised, cell with vacuum): from 5 s (72 atoms) to 7 s (108 atoms) on one H100 GPU, summing to 18 s.", "r²SCAN+U single point, 4 runs (spin-polarised): from 16 s (36 atoms, 36 k-points) to 1.8 min (108 atoms, 9 k-points, cell with vacuum) on 16 vCPUs (AMD EPYC), summing to 3.7 min.", "r²SCAN+U single point (36 atoms, 3×3×3 k-mesh, spin-polarised): 64 s on 4 vCPUs (Intel Xeon Platinum 8259CL).", "r²SCAN+U relaxation in a fixed cell, 3 runs (spin-polarised, cell with vacuum): from 2.2 min (108 atoms, 6 k-points, 7 steps) to 3.1 min (72 atoms, 9 k-points, 15 steps) on 16 vCPUs, summing to 7.7 min.", "r²SCAN+U single point with band energies, 3 runs (108 atoms, spin-polarised, cell with vacuum): from 4.3 min (9 k-points, bands at 20 k-points) to 5.0 min (9 k-points, bands at 17 k-points) on 16 vCPUs (AMD EPYC), summing to 14 min.", "HSE06 single point (36 atoms, 16 k-points, spin-polarised): 38 s on 16 vCPUs (AMD EPYC).", "r²SCAN+U single point with band energies (36 atoms, 16 k-points, bands at 1 k-point, spin-polarised): 42 s on 4 vCPUs (AMD EPYC).", "r²SCAN+U single point with band energies (36 atoms, 18 k-points, bands at 1 k-point, spin-polarised): 15 s on 16 vCPUs (AMD EPYC).", "HSE06 single point, unfinished (72 atoms, 4 k-points, spin-polarised, cell with vacuum): 15 h on 16 vCPUs (AMD EPYC).", "r²SCAN+U relaxation in a fixed cell, 3 runs (spin-polarised, cell with vacuum): from 67 s (72 atoms, 4 k-points, 7 steps) to 4.4 min (108 atoms, 9 k-points, 9 steps) on 16 vCPUs (AMD EPYC), summing to 7.5 min.", "r²SCAN+U single point, 11 runs (spin-polarised): from 15 s (36 atoms, 30 k-points) to 11 min (108 atoms, 48 k-points, cell with vacuum) on 16 vCPUs (AMD EPYC), summing to 24 min.", "HSE06 single point, 2 runs (72 atoms, 4 k-points, spin-polarised, cell with vacuum): 2.6 to 4.4 min each on 16 vCPUs (AMD EPYC).", "Together these used 271 vCPU-hours and 18 s of an H100.", "These runs were for 4 cuts of its faces together."]}}